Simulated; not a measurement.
{"formula": "GeSi7", "space_group": "P-43m", "property": "orbital make-up of the electronic states", "method": {"name": "r²SCAN, with Löwdin's projections of the states", "program": "our DFT code", "known_error": "In our tests on 61 crystals, our DFT code and VASP agreed within 0.05 eV on a centre and 1 point on a share nine times in ten, but another choice of orbitals often changes a share by 10 to 60% of itself, and typically moves a centre by 0.1 eV, or by 0.3 for an early metal's d and 0.7 for a metal's p."}, "notes": ["Our DFT code projects the states on free atoms' orbitals, made orthogonal by Löwdin's method, and our own script averages over energy, so counts and shares are approximate.", "A shell's centre is the mean energy of the middle 80% of its filled states, over all its element's atoms, and its marks are the means around their 10% and 90% points. Its count includes its share of the bonds, so a formally empty shell has one too.", "Energies are from the valence-band top, and states are counted down to −17 eV. A shell may have gaps between its marks, so its centre is a mean and needn't be a level. Weight in a distant band can pull a mark far out, and the centre too.", "The shares of the highest filled and the lowest empty state are means over any states that are degenerate with them. Those within 0.3 eV can differ, since a flatter band nearby can outweigh that state.", "The rest of the states lies in shells that aren't named, such as most elements' outer s, or in no orbital, as between the atoms."], "values": {"filled_shells": {"Ge 4s": {"electrons_per_atom": 1.3, "centre_eV": -9.35, "lower_mark_eV": -11.7, "upper_mark_eV": -5.1}, "Ge 4p": {"electrons_per_atom": 2.8, "centre_eV": -3.54, "lower_mark_eV": -8.5, "upper_mark_eV": -1.2}, "Si 3p": {"electrons_per_atom": 2.8, "centre_eV": -3.7, "lower_mark_eV": -8.6, "upper_mark_eV": -1.3}}, "shares_within_0.3_eV_of_the_valence_band_top_percent": {"Si 3p": 81, "Ge 4p": 15, "the rest": 4}, "shares_within_0.3_eV_of_the_conduction_band_bottom_percent": {"Si 3p": 50, "Ge 4s": 14, "Ge 4p": 6, "the rest": 30}, "shares_of_the_highest_filled_state_percent": {"Si 3p": 79, "Ge 4p": 16, "the rest": 4}, "shares_of_the_lowest_empty_state_percent": {"Si 3p": 54, "Ge 4s": 24, "the rest": 23}}, "structure": {"cell": {"a": 5.469}, "sites": [["Ge", "1a", 0, 0, 0], ["Si", "3c", 0, 0.5, 0.5], ["Si", "4e", 0.2524, 0.2524, 0.2524]], "relaxed_in": "r²SCAN", "starting_structure": "a calculated one from the Materials Project"}, "ground_state": {"method": "r²SCAN", "program": "our DFT code", "energy_above_hull_meV_per_atom": 4, "magnetic_order": "none"}, "notes_on_the_results": {"notes": ["The remaining notes are on the crystal's structure and ground state.", "At its size, the gap in r²SCAN is typically 20 to 40% too narrow, by our tests, and can be under half the real one."]}, "run_times": {"this_property": ["Our DFT code, r²SCAN single point with density of states (8 atoms, 6×6×6 k-mesh, 10×10×10 k-mesh for the density of states): 23 s on 4 vCPUs (AMD EPYC)."]}}